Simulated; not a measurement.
{"property": "capture of carriers at a defect's level", "host": "Hf₀.₅Zr₀.₅O₂ in hafnia's polar orthorhombic form, with Hf and Zr in alternate (001) planes", "formula": "HfZrO4", "space_group": "Pc", "defect": "Si on a site of Hf next to Sr on a site of Hf", "symbol": "Si_Hf–Sr_Hf", "level": "(0/-1)", "series": ["Capture at the levels of Si_Hf–Sr_Hf in Hf₀.₅Zr₀.₅O₂ in hafnia's polar orthorhombic form, with Hf and Zr in alternate (001) planes", "Capture at the (0/-1) level of Si_Hf in Hf₀.₅Zr₀.₅O₂ in hafnia's polar orthorhombic form, with Hf and Zr in alternate (001) planes, alone and with a neighbouring defect", "Capture at the (0/-1) level of Sr_Hf in Hf₀.₅Zr₀.₅O₂ in hafnia's polar orthorhombic form, with Hf and Zr in alternate (001) planes, alone and with a neighbouring defect"], "method": "Every value is calculated by DFT, and not measured, in our plane-wave PAW DFT code. Each is under its method's name: the screened hybrid HSE06; DD-r²SCAN, which is r²SCAN with a share of 1/ε∞ = 0.205 of unscreened exact exchange; the middle-range hybrid HISS; or plain r²SCAN, whose gap is too narrow. The cell has 144 sites, on r²SCAN's lattice, with one mean-value k-point and smooth cutoffs centred on 510 eV (HSE06 and HISS) and 540 eV (DD-r²SCAN and r²SCAN). Each charge's start came from a search of many sites, shapes and spins in r²SCAN and HSE06, on an earlier build. HSE06 relaxed those starts. To find two states that a downhill path joins, one charge's structure is then given the other charge and relaxed. Each method relaxed both states at those spins, and followed each along the line through the minima, with closed shells kept unpolarised. Lower electronic states were searched for at both minima's structures, and not at the other points. The points take a looser SCF tolerance than the default, which moved a test's energy by under 0.2 meV. Where the carrier leaves its orbital on the defect, the difference of the two curves is extended as a straight line. Levels have Kumagai and Oba's correction (Phys. Rev. B 89, 195205), and count from that method's own band edges. The ions beyond the cell are added, as a second vibration that a point charge displaces, to the relaxation energies, Huang–Rhys factors, light, barriers and cross-sections. Cross-sections follow Alkauskas, Yan and Van de Walle (Phys. Rev. B 90, 075202), on each method's anharmonic curves. All take HSE06's electron–phonon coupling with the bands within 26 meV of the edge, uncorrected for the cell's charge, and a point charge's Sommerfeld factor at HSE06's harmonic mean mass. That analysis is by our own code. There is no spin–orbit coupling, dispersion term, vibrational entropy or narrowing of the gap by vibrations.", "lab_check": {"result": "This kind missed most of the marks that were set before it was compared with measurements. Only its levels passed. The figures are HSE06's, mostly for Si, Ge and GaN, and no gate oxide or silicon nitride was checked.", "levels": "Passed in HSE06 and DD-r²SCAN, and missed in the other two. 55 of 57 were found, and missed by 0.13 eV on average (10% of the gap), and by up to 0.67. DD-r²SCAN's missed by 0.13, HISS's by 0.18 and r²SCAN's by 0.28. Differences within a host missed by 0.14 eV, which is 90% of their mean size, though those over 0.2 eV had the right sign in 93% of pairs. The only three in oxides (Ga₂O₃ and ZnO) were all about 0.4 eV too shallow (34 to 71% of their depth). HSE06's gaps of GaN and AlN are 8% too narrow, and the other hybrids' 5 to 16% too wide. Oxides' gaps may be further off.", "relaxation_energies": "Missed. 20 were too large by 0.17 eV on average (53% of the measured mean), as an offset and not a factor, and the other hybrids' were larger still. In GaN about 0.07 eV of that comes from how the measured ones are defined. Changes within a host were good to 28%, and those over 0.1 eV had the right sign in 96% of pairs. Ten phonon energies were 37% too low, largely as they leave out the ions beyond the cell.", "light": "Missed. All 16 energies were too low, by 0.45 eV on average (17%; DD-r²SCAN's missed by 12% and HISS's by 11%) and by up to 1.3 in ZnO, though changes over 0.2 eV within a host all had the right sign. Ten widths in GaN were within 11% on average, but their order was unreliable.", "cross_sections": "Missed badly. 30 of 44 got a value. The 16 that release under three times their relaxation energy were off by a median factor of 10, and by up to 10⁵. The other 14 were off by a median factor of about 6,000, and by up to 10¹⁰ or more, nearly all too low, as were all 7 at attractive centres.", "barriers": "Missed. The cross-sections' own had a value for only 11, which missed by 0.02 eV on average, or as much as their size. Of the 16 classical barriers on the curves, 8 were under 0.1 eV, and the rest were 0.12 to 2.3 eV. So a high barrier or a small cross-section here doesn't show that the real capture is slow."}, "known_error": "A random sample, of 69 levels of 25 defects, was repeated in HSE06 in a cell about twice as large, at one k-point. In gaps over 2 eV the levels moved by 0.3% of the gap on average, the relaxation energies by 1.5% of their mean and the barriers by 5% of theirs. In narrower gaps those were 1.3%, 7% and 27%, the last mostly in a few cases. Cross-sections typically moved under twofold, but at worst by over 10⁵ (in Ge). By the later, fuller set of those repeats, about one in nine distances between the minima, and one in seven Huang–Rhys factors, moved by 10% or more. Searching 26 crossings in all coordinates changed their barriers by about 20% of their mean, and lowered 5 by over 0.1 eV. In a small cell, VASP's HSE06 repeated 172 sums of the two relaxation energies to 0.3% of their mean in the wider gaps, and to 0.5% in the narrower. In one more it ended in another electronic state, and was 55% higher. A barrier that rests on an extended curve is rough. Searching 61 defects again, with three times the random moves, found a lower state at 7 of their 183 stable charges (4%).", "definitions": "Q is the mass-weighted distance along the straight line from the higher charge's minimum (x = 0) to the lower's (x = 1). A charge's relaxation energy is its energy at the other's structure above its own minimum. Its phonon energy is from the cell's curvature along Q about that minimum, and its Huang–Rhys factor counts the phonons in its relaxation. A barrier on the curves is the least classical energy at which the two states meet, with the carrier at its band's edge. Tunnelling or a crossing off the line can make a real activation energy far lower, and a repulsive centre's field adds to it. Marcus's is (released − λ)²/4λ, for the mean relaxation energy λ, where the two are within twofold. A capture is inverted if it releases more than the final charge's relaxation energy. Light's energies are vertical ones, between the level and that band's edge. They're given where they lie in the gap and both charges keep the carrier on the defect, and don't show that it glows. A width is at half height, for a Gaussian. It takes one vibration along the line for all those in the cell, and so is narrower than they would give wherever soft and stiff ones both take part. A cross-section is for direct capture by many phonons alone, into one final structure, and is the coefficient over √(3kT/m), with the density-of-states mass. It leaves out capture through excited or hydrogen-like states, other vibrations, Auger capture and light, so a real one can be far larger. The carrier is taken to be in its band, though many oxides trap holes by themselves. A host's atom between the sites, with an empty site beside it, has sometimes just swung aside by about 1 Å, with its bonds whole. A small v is a vacancy.", "notes_with_values_in_HSE06_unless_they_name_another_method": ["In this host HSE06 traps a hole with no defect, about 0.35 eV from its band's edge. So a defect binds one only by as much as its level is deeper than that.", "Some of these results are doubtful; see the notes after them."], "band_gap_eV": {"HSE06": 5.62, "DD-r²SCAN": 6.33, "HISS": 6.49, "r²SCAN": 4.47}, "level_above_valence_band_eV": {"HSE06": 1.95, "DD-r²SCAN": 2.12, "HISS": 2.56, "r²SCAN": 0.89}, "distance_between_the_minima_u½Å": {"HSE06": 3.15, "DD-r²SCAN": 3.17, "HISS": 3.28, "r²SCAN": 3.14}, "longest_move_of_an_atom_Å": {"HSE06": 0.38, "DD-r²SCAN": 0.39, "HISS": 0.41, "r²SCAN": 0.39}, "part_of_each_relaxation_energy_from_ions_beyond_the_cell_eV": 0.29, "states": [{"charge": 0, "net_spin_μB": 0, "structure_in_HSE06": "One O lies between the sites, with 1 O at 1.43 Å, 1 Si at 1.75 Å, 1 Zr at 2.43 Å and 1 Sr at 2.98 Å. One Sr lies on a 7-fold site of Hf, with 8 O at 2.34 to 2.98 Å. One Si lies 0.64 Å from a 7-fold site of Hf, with 4 O at 1.63 to 1.75 Å. A 3-fold site of O is empty, 1.28 Å from the O, 1.78 Å from the Sr and 2.41 Å from the Si.", "relaxation_energy_eV": {"HSE06": 2.6, "DD-r²SCAN": 2.66, "HISS": 3.32, "r²SCAN": 1.55}, "phonon_energy_meV": {"HSE06": 78, "DD-r²SCAN": 79, "HISS": 84, "r²SCAN": 72}, "Huang_Rhys_factor": {"HSE06": 33.0, "DD-r²SCAN": 34.0, "HISS": 40.0, "r²SCAN": 21.0}}, {"charge": -1, "net_spin_μB": 1, "structure_in_HSE06": "One Sr lies on a 7-fold site of Hf, with 8 O at 2.35 to 2.94 Å. One Si lies 0.55 Å from a 7-fold site of Hf, with 4 O at 1.65 to 1.68 Å. Those two atoms are 3.35 Å apart.", "relaxation_is_a_rough_one_from_an_extended_curve_in": "HSE06, DD-r²SCAN, HISS and r²SCAN", "relaxation_energy_eV": {"HSE06": 4.1, "DD-r²SCAN": 4.18, "HISS": 4.54, "r²SCAN": 3.69}, "phonon_energy_meV": {"HSE06": 44, "DD-r²SCAN": 44, "HISS": 43, "r²SCAN": 41}, "Huang_Rhys_factor": {"HSE06": 89.0, "DD-r²SCAN": 93.0, "HISS": 100.0, "r²SCAN": 87.0}}], "electron_capture": {"reaction": "Si_Hf–Sr_Hf(0) + e⁻ → Si_Hf–Sr_Hf(-1)", "centre": "neutral", "energy_released_eV": {"HSE06": 3.67, "DD-r²SCAN": 4.21, "HISS": 3.93, "r²SCAN": 3.57}, "barrier_rests_on_an_extended_curve_in": "HSE06, DD-r²SCAN, HISS and r²SCAN", "barrier_on_the_curves_eV": {"HSE06": 0.01, "DD-r²SCAN": "0.0 to 0.1, by where the extension begins", "HISS": 0.03, "r²SCAN": "0.0 to 0.2, by where the extension begins"}, "Marcus's_barrier_eV": {"HSE06": 0.01, "DD-r²SCAN": 0.05, "HISS": 0.0}, "no_cross_section": "No usable electron–phonon coupling was obtained."}, "hole_capture": {"reaction": "Si_Hf–Sr_Hf(-1) + h⁺ → Si_Hf–Sr_Hf(0)", "centre": "attractive", "energy_released_eV": {"HSE06": 1.95, "DD-r²SCAN": 2.12, "HISS": 2.56, "r²SCAN": 0.89}, "barrier_on_the_curves_eV": {"DD-r²SCAN": 0.08, "HISS": 0.09}, "Marcus's_barrier_eV": {"HSE06": 0.15, "DD-r²SCAN": 0.12, "HISS": 0.12}, "no_cross_section": "No usable electron–phonon coupling was obtained."}, "agreement_between_methods": {"the_level_lies": {"in the gap's lower half": "HSE06, DD-r²SCAN, HISS and r²SCAN"}, "the_lower_barrier_on_the_curves_is": {"the electron's": "HSE06 and HISS"}, "the_electron's_capture_is": {"not inverted": "HSE06, HISS and r²SCAN", "inverted": "DD-r²SCAN"}, "the_hole's_capture_is": {"not inverted": "HSE06, DD-r²SCAN, HISS and r²SCAN"}, "range_of_λ_among_the_hybrids_as_percent_of_its_mean": 16}, "atoms_in_HSE06": {"orbital_that_takes_the_carrier": "By Löwdin's projections at x = 0.5 and one k-point, which can make like atoms differ, it has 45% on O2 (mostly p) and 39% on O1 (mostly p), and 2% on the half of the atoms that is furthest from the defect.", "bonds_and_near_distances_that_change_most_Å_from_0_to_-1": ["O1–O2 1.427 → 2.073", "O1–Sr1 2.983 → 2.616", "Zr1–O1 2.426 → 2.253", "Zr2–O2 2.296 → 2.151", "Hf1–O2 2.269 → 2.138", "O13–Zr1 2.110 → 2.214"], "columns": "atom | place at x = 0, in Å from the defect's middle | move to x = 1, in Å | moments at x = 0 and 1, in μB | Bader charges likewise", "nearest_atoms": ["O1 | -0.23 0.99 -0.44 | 0.21 -0.29 0.06 | 0.00 0.33 | -0.90 -1.34", "Sr1 | 1.24 -1.51 0.25 | 0.00 0.00 -0.01 | 0.00 0.01 | 1.61 1.61", "Si1 | -1.52 0.58 0.66 | 0.16 -0.01 -0.05 | 0.00 0.01 | 3.28 3.28", "O2 | -0.13 2.33 -0.93 | 0.12 0.31 -0.18 | 0.00 0.56 | -0.71 -0.99", "O3 | -2.09 -0.64 -0.28 | -0.02 -0.01 0.03 | 0.00 0.01 | -1.57 -1.56", "O4 | -0.67 -0.11 1.88 | -0.02 0.00 0.08 | 0.00 0.01 | -1.57 -1.56", "O5 | -2.45 1.76 1.33 | 0.08 -0.02 -0.05 | 0.00 0.00 | -1.57 -1.56", "O6 | -0.13 -2.83 1.61 | 0.00 0.00 0.00 | 0.00 0.00 | -1.37 -1.37", "Zr1 | 1.14 1.04 -2.44 | -0.10 0.02 0.10 | 0.00 0.00 | 2.70 2.73", "O7 | 3.21 -0.58 -0.63 | 0.04 -0.04 0.05 | 0.00 0.00 | -1.37 -1.37", "O8 | 2.00 -0.64 2.32 | -0.01 -0.01 0.01 | 0.00 0.00 | -1.35 -1.35", "O9 | -0.32 -2.80 -1.10 | -0.01 -0.01 0.00 | 0.00 0.00 | -1.38 -1.38", "O10 | 2.56 -3.18 -1.11 | 0.00 -0.01 0.00 | 0.00 0.00 | -1.38 -1.39", "O11 | 2.68 -3.12 1.57 | 0.01 -0.01 0.00 | 0.00 0.00 | -1.37 -1.37", "Hf1 | 1.46 3.34 0.34 | -0.01 -0.02 -0.04 | 0.00 0.00 | 2.77 2.78", "Zr2 | -1.67 3.34 -2.30 | 0.01 -0.01 -0.01 | 0.00 0.02 | 2.74 2.74", "O12 | 0.51 4.95 -0.48 | 0.05 0.10 0.07 | 0.00 0.04 | -1.38 -1.36", "O13 | 2.66 1.94 -3.60 | -0.02 0.01 0.01 | 0.00 0.00 | -1.38 -1.39"]}, "curves_in_HSE06": {"columns": "x | Q in u½Å | the cell's energy in eV above its own minimum, of Si_Hf–Sr_Hf(0) | of Si_Hf–Sr_Hf(-1). Brackets mark a point that the curve leaves out, as one charge's electrons are changing their state there or before it, and a dash one that wasn't obtained.", "points": ["-0.47 | -1.48 | 2.660 | –", "-0.37 | -1.16 | 1.447 | –", "-0.26 | -0.82 | 0.630 | –", "-0.17 | -0.55 | 0.255 | (3.941)", "0.00 | 0.00 | 0.000 | (3.580)", "0.25 | 0.79 | 0.330 | 1.987", "0.50 | 1.57 | 1.020 | 0.764", "0.75 | 2.36 | 1.751 | 0.165", "1.00 | 3.15 | 2.317 | 0.000", "1.22 | 3.85 | (2.645) | 0.102", "1.55 | 4.88 | (3.001) | 0.538", "1.94 | 6.12 | – | 1.331", "2.40 | 7.56 | – | 2.848"]}, "host_crystal": {"primitive_cell_Å": ["0.0000 5.0511 0.0000", "-0.0077 0.0000 5.0781", "5.2654 0.0000 -0.0080"], "supercell_matrix": [[-2, 1, -1], [1, -2, -1], [-1, -2, 1]], "nearest_image_Å": 12.5, "means_over_directions_in_r²SCAN": {"optical_permittivity": 4.88, "static_permittivity": 23.6, "mean_longitudinal_optical_phonon_meV": 83}, "masses_of_one_band_and_valley_in_HSE06": {"electron": {"density_of_states": 1.8, "harmonic_mean": 1.8}, "hole": {"density_of_states": 2.5, "harmonic_mean": 1.7}}}, "notes_on_the_results": {"notes_with_values_in_HSE06_unless_they_name_another_method": ["At the other charge's structure Si_Hf–Sr_Hf(0) has a lower electronic state than the one whose values are given: by 0.43 eV in HSE06 (net spin 2 μB), 0.56 eV in DD-r²SCAN (net spin 2 μB), 0.66 eV in HISS (net spin 2 μB) and 0.34 eV in r²SCAN (net spin 2 μB).", "Si_Hf–Sr_Hf(-1) is never the lowest charge (a negative U), by at least 0.30 eV: 0 and -2 are equal at 1.65 eV from the valence band's edge.", "In r²SCAN the relaxation energy of Si_Hf–Sr_Hf(0) is from a calculated point that the curves leave out, where the carrier has partly spread. The extended curve passes above it, at 1.80 eV, since the spreading lowers that point and the extension can overshoot."]}, "run_times": ["HSE06 relaxation and search for lower electronic states in our DFT code, 3 runs (144 atoms): 30 to 44 s each on one H100.", "HSE06 in our DFT code: both charges' relaxations, the points of both curves, and the searches for lower electronic states (144 atoms): 279 s on one H100.", "HSE06 relaxation of the perfect supercell, and band edges in the primitive cell, in our DFT code (144 atoms): 24 s on one H200.", "HSE06 electron–phonon couplings with the band edges in our DFT code (144 atoms): 59 s on one H100.", "DD-r²SCAN in our DFT code: both charges' relaxations, the points of both curves, and the searches for lower electronic states (144 atoms): 367 s on one H100.", "DD-r²SCAN relaxation of the perfect supercell, and band edges in the primitive cell, in our DFT code (144 atoms): 24 s on one H200.", "HISS in our DFT code: both charges' relaxations, the points of both curves, and the searches for lower electronic states (144 atoms): 361 s on one H100.", "HISS relaxation of the perfect supercell, and band edges in the primitive cell, in our DFT code (144 atoms): 34 s on one H200.", "r²SCAN in our DFT code: both charges' relaxations, the points of both curves, and the searches for lower electronic states (144 atoms): 965 s on 32 vCPUs (Intel Xeon 6975P-C).", "r²SCAN relaxation of the perfect supercell, and band edges in the primitive cell, in our DFT code (144 atoms): 17 s on 32 vCPUs (AMD EPYC)."]}